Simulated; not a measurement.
{"material": "RhPb on SiGe(110)", "family": "metallic compounds on silicon and germanium", "design": {"semiconductor": "SiGe", "face": "(110)", "contact": "RhPb"}, "name": "RhPb on SiGe(110)", "semiconductor": "SiGe", "semiconductor_face": "(110)", "contact": "RhPb", "contact_structure": "relaxed from COD 1537877", "contact_space_group": "P6/mmm", "spin": "none, so any magnetic order is left out", "terminating_element": null, "segregated_element": null, "method": "Periodic cells of alternating semiconductor and contact, each with two interfaces and its own orientation of the contact, which takes the strain. The learned potential PET-MAD chose each cell's endings and arrangement. Our DFT code then relaxed all but the semiconductor's middle in r²SCAN (PAW, 480 eV). A barrier joins r²SCAN's Fermi level to the bulk's HSE06 band edges through the electrostatic potential in that middle, with spin–orbit coupling in the valence edge. It and the interface energy are means of the cell's two interfaces. The interface energy is against the bulk semiconductor and the strained contact, whose strain energy is the learned potential's, at the chemical potentials given, which are in the middle of any range that is left free, and against the pure element for any added atoms. That with no reservoir has each cell at the potentials that favour it least, of those that the two crystals allow. A relaxation has settled once its forces are under 0.12 eV/Å and the next step promises under 0.03 eV, or once they are under 0.35 eV/Å and two steps have gained under 0.03 eV.", "check_against_measurements": {"summary": "This method failed its comparison with measurements on such contacts. Against published barriers of 12 compound contacts on Si and Ge, half of them sputtered nitrides and most with one reading, it was 0.30 eV off (root mean square). The difference between two contacts was 0.36 eV off, which is worse than the 0.26 eV of predicting none, and had the right sign in only 7 of 18 pairs that differ by 0.2 eV or more. Three of the nitrides, including the worst miss, had an amorphous layer at the interface, which the calculation lacks, but it fails without them too. SiGe and interface energies are unchecked. So these values are this method's, and aren't known to be a real contact's.", "properties": {}}, "notes": ["every interface is clean and at 0 K; the search lets the outer 3 to 4 Å of each crystal mix, which for a reactive metal can take up most or all of the contact, as that may be only 11 Å thick", "the search is short and can miss the lowest arrangement, and the barriers have no image lowering or band bending", "the k-mesh is shifted to leave out the zone's centre, so states at a band's very edge aren't sampled; a negative barrier means that the Fermi level lies in the band, and its size is rough", "VASP supplied the band edges' small steps from the k-mesh to the true extrema, and the spin–orbit shift", "SiGe is an ordered crystal, which stands for the alloy with equal parts"], "caution": "Some of these results are doubtful; see the notes after them.", "electron_barrier_eV": 0.68, "hole_barrier_eV": 0.36, "hse06_band_gap_eV": 1.03, "interface_energy_J_per_m2": -0.3, "interface_energy_with_no_reservoir_J_per_m2": -0.17, "values_are": "means over the cells", "cells_without_a_result": 0, "barrier_standard_error_eV": 0.14, "barrier_standard_error_is": "from the 0.14 eV by which such a contact's cells usually scatter", "chemical_potentials_against_the_elements_eV": {"Si": 0.01, "Ge": 0.01, "Rh": -0.15, "Pb": -0.15}, "cells": [{"contact_face": "(0001)", "contact_strains_percent": [-0.8, -2.8], "area_angstrom2": 108.7, "formula": "Ge65Pb40Rh51Si66", "electron_barrier_eV": 0.68, "hole_barrier_eV": 0.36, "interface_energy_J_per_m2": -0.3, "k_mesh": [6, 2, 1], "largest_force_eV_per_angstrom": 0.107, "relaxation_settled": true, "thickest_mixed_layer_angstrom": 3.5, "contact_atoms": 91, "contact_atoms_over_3.6_angstrom_from_the_semiconductors": 47, "structure_from_the_learned_potential": {"lattice_angstrom": [[0.0, 5.545, 0.0], [-19.603, 0.0, 0.0], [8.713, 0.909, 41.345]], "species": ["Pb", "Pb", "Pb", "Pb", "Pb", "Pb", "Pb", "Pb", "Pb", "Pb", "Pb", "Pb", "Rh", "Rh", "Rh", "Ge", "Ge", "Si", "Rh", "Si", "Si", "Si", "Si", "Rh", "Ge", "Rh", "Ge", "Rh", "Si", "Rh", "Rh", "Rh", "Ge", "Rh", "Si", "Si", "Rh", "Si", "Ge", "Rh", "Ge", "Si", "Ge", "Ge", "Si", "Ge", "Si", "Si", "Si", "Ge", "Si", "Si", "Ge", "Ge", "Ge", "Ge", "Si", "Si", "Si", "Si", "Si", "Ge", "Ge", "Ge", "Ge", "Ge", "Si", "Si", "Si", "Si", "Si", "Ge", "Ge", "Ge", "Ge", "Ge", "Si", "Si", "Si", "Si", "Si", "Ge", "Ge", "Ge", "Ge", "Ge", "Si", "Si", "Si", "Si", "Si", "Ge", "Ge", "Ge", "Ge", "Ge", "Si", "Si", "Si", "Si", "Si", "Ge", "Ge", "Ge", "Ge", "Ge", "Si", "Si", "Si", "Si", "Si", "Ge", "Ge", "Ge", "Ge", "Ge", "Si", "Si", "Si", "Si", "Si", "Ge", "Ge", "Ge", "Ge", "Ge", "Si", "Ge", "Si", "Si", "Si", "Ge", "Ge", "Si", "Ge", "Ge", "Ge", "Ge", "Ge", "Si", "Si", "Ge", "Si", "Ge", "Rh", "Si", "Ge", "Rh", "Rh", "Rh", "Ge", "Ge", "Ge", "Ge", "Si", "Si", "Rh", "Rh", "Rh", "Rh", "Si", "Si", "Si", "Si", "Rh", "Rh", "Rh", "Rh", "Rh", "Rh", "Pb", "Pb", "Pb", "Pb", "Pb", "Pb", "Pb", "Pb", "Pb", "Pb", "Pb", "Pb", "Rh", "Rh", "Rh", "Rh", "Rh", "Rh", "Rh", "Rh", "Rh", "Rh", "Rh", "Rh", "Pb", "Pb", "Pb", "Pb", "Pb", "Pb", "Pb", "Pb", "Pb", "Pb", "Pb", "Pb", "Rh", "Rh", "Rh", "Rh", "Rh", "Rh", "Rh", "Rh", "Rh", "Rh", "Rh", "Rh", "Pb", "Pb", "Pb", "Pb"], "cartesian_positions_angstrom": [[-10.935, 5.049, -16.226], [-2.983, 2.163, -16.204], [-1.407, 4.958, -16.154], [-6.089, 2.213, -16.193], [-7.733, 4.982, -16.159], [-15.901, 2.097, -15.971], [-12.62, 2.167, -16.064], [-17.633, 4.871, -15.998], [-19.231, 2.037, -14.597], [-14.236, 4.757, -14.285], [-9.188, 2.084, -14.304], [-4.598, 5.385, -14.012], [-6.786, 3.571, -13.902], [-14.047, 1.965, -13.626], [-16.71, 2.93, -13.368], [-11.12, 4.25, -13.559], [-2.444, 2.596, -13.408], [-1.287, 4.835, -13.287], [-18.534, 5.04, -13.284], [-7.962, 5.321, -12.85], [-16.463, 0.731, -12.722], [-6.561, 1.673, -12.482], [-12.373, 1.144, -12.289], [-4.087, 1.731, -11.852], [-15.024, 3.39, -11.598], [-0.932, 1.198, -11.85], [-18.759, 3.038, -11.806], [-12.494, 3.541, -11.584], [-10.29, 2.624, -11.681], [-3.059, 4.519, -11.697], [-10.252, 0.176, -11.77], [-8.09, 3.528, -11.409], [-5.491, 3.691, -11.289], [-14.521, 0.276, -11.348], [-18.494, 0.311, -11.096], [-2.305, 2.605, -10.485], [-16.803, 1.959, -10.544], [-13.306, 1.892, -9.968], [-11.958, 5.356, -9.944], [-6.375, 1.616, -10.047], [-4.473, 5.692, -9.813], [-7.734, 5.216, -9.848], [-1.744, 5.604, -9.835], [-8.946, 1.755, -9.78], [-18.068, 3.948, -9.581], [-16.017, 5.446, -9.466], [-2.152, 2.797, -8.069], [-17.051, 2.34, -8.121], [-5.993, 2.661, -7.966], [-0.345, 4.373, -8.109], [-13.524, 2.76, -7.809], [-9.707, 2.804, -7.775], [-4.125, 4.172, -7.8], [-11.641, 4.178, -7.787], [-7.803, 4.196, -7.683], [-15.476, 4.033, -7.561], [-11.714, 0.006, -5.853], [-7.807, 0.058, -5.814], [-3.955, 0.013, -5.874], [-0.056, -0.013, -5.982], [-15.678, 0.027, -5.804], [-13.677, 1.362, -5.866], [-9.778, 1.392, -5.853], [-5.871, 1.434, -5.891], [-2.002, 1.427, -5.985], [-17.677, 1.359, -5.974], [-9.802, 2.772, -3.921], [-5.881, 2.772, -3.921], [-1.96, 2.772, -3.921], [-17.643, 2.772, -3.921], [-13.722, 2.772, -3.921], [-11.762, 4.158, -3.921], [-7.841, 4.158, -3.921], [-3.921, 4.158, -3.921], [0.0, 4.158, -3.921], [-15.682, 4.158, -3.921], [-7.841, 0.0, -1.96], [-3.921, 0.0, -1.96], [0.0, 0.0, -1.96], [-15.682, 0.0, -1.96], [-11.762, 0.0, -1.96], [-9.802, 1.386, -1.96], [-5.881, 1.386, -1.96], [-1.96, 1.386, -1.96], [-17.643, 1.386, -1.96], [-13.722, 1.386, -1.96], [-5.881, 2.772, 0.0], [-1.96, 2.772, 0.0], [-17.643, 2.772, 0.0], [-13.722, 2.772, 0.0], [-9.802, 2.772, 0.0], [-7.841, 4.158, 0.0], [-3.921, 4.158, 0.0], [0.0, 4.158, 0.0], [-15.682, 4.158, 0.0], [-11.762, 4.158, 0.0], [-3.921, 0.0, 1.96], [0.0, 0.0, 1.96], [-15.682, 0.0, 1.96], [-11.762, 0.0, 1.96], [-7.841, 0.0, 1.96], [-5.881, 1.386, 1.96], [-1.96, 1.386, 1.96], [-17.643, 1.386, 1.96], [-13.722, 1.386, 1.96], [-9.802, 1.386, 1.96], [-1.96, 2.772, 3.921], [-17.643, 2.772, 3.921], [-13.722, 2.772, 3.921], [-9.802, 2.772, 3.921], [-5.881, 2.772, 3.921], [-3.921, 4.158, 3.921], [0.0, 4.158, 3.921], [-15.682, 4.158, 3.921], [-11.762, 4.158, 3.921], [-7.841, 4.158, 3.921], [0.039, -0.005, 5.92], [-15.675, -0.001, 5.883], [-11.771, -0.058, 5.954], [-7.877, 0.007, 5.888], [-3.939, 0.006, 5.879], [-1.943, 1.35, 5.863], [-17.636, 1.397, 5.9], [-13.69, 1.373, 5.857], [-9.843, 1.381, 5.872], [-5.909, 1.381, 5.864], [-1.891, 2.858, 7.708], [-15.678, 4.029, 7.758], [-5.945, 2.826, 7.774], [-9.865, 2.802, 7.801], [-13.66, 2.746, 7.811], [-3.942, 4.118, 7.803], [-7.914, 4.185, 7.862], [-17.656, 2.701, 7.926], [-19.551, 4.215, 7.94], [-11.778, 4.244, 8.073], [-13.698, 1.005, 9.449], [-6.045, 1.363, 9.61], [-9.823, 1.399, 9.721], [-4.097, 5.462, 9.764], [-15.706, 5.217, 9.804], [-1.506, 1.983, 9.84], [-7.905, -0.037, 9.902], [-17.528, 1.263, 9.899], [-11.657, 5.39, 10.266], [-0.384, 4.795, 10.314], [-9.77, 3.934, 10.998], [-2.385, 0.335, 11.229], [-15.307, 1.389, 11.443], [-19.405, 1.258, 11.52], [-14.901, 3.769, 11.616], [-4.204, 3.887, 11.698], [-18.257, 3.6, 11.74], [-6.832, 2.473, 11.799], [-13.0, 1.228, 11.852], [-12.45, 3.822, 11.857], [-5.111, 0.648, 11.877], [-1.865, 3.177, 11.913], [-10.802, 1.996, 11.968], [-7.695, 4.716, 12.114], [-17.333, 1.246, 12.644], [-9.612, 0.22, 12.988], [-0.962, 5.161, 13.026], [-3.355, 1.684, 13.082], [-11.892, 5.431, 13.43], [-16.35, 3.135, 13.462], [-8.159, 1.811, 13.709], [-5.289, 2.93, 13.682], [-18.386, 5.06, 13.718], [-3.164, 4.985, 13.816], [-14.986, 0.274, 14.125], [-0.41, 2.586, 14.271], [-10.576, 3.091, 14.536], [-5.931, 0.164, 14.532], [-13.789, 3.05, 16.0], [-7.275, 3.086, 16.118], [-3.961, 3.133, 16.137], [-17.016, 3.126, 16.103], [-8.889, 0.293, 16.194], [-12.103, 0.322, 16.145], [-2.352, 0.351, 16.225], [-18.688, 0.308, 16.244], [-12.989, 1.671, 18.39], [-8.082, 4.442, 18.514], [-3.142, 1.778, 18.433], [-17.788, 4.542, 18.438], [-15.4, 3.092, 18.36], [-10.507, 0.327, 18.47], [-5.64, 3.089, 18.417], [-0.729, 0.296, 18.433], [-17.912, 1.794, 18.37], [-12.946, 4.441, 18.347], [-8.05, 1.679, 18.5], [-3.238, 4.531, 18.48], [-15.391, 0.328, 18.304], [-10.517, 3.073, 18.347], [-5.641, 0.326, 18.328], [-0.725, 3.12, 18.442], [-13.77, 3.088, 20.609], [-8.88, 0.289, 20.775], [-4.052, 3.111, 20.706], [-18.677, 0.372, 20.638], [-17.03, 3.103, 20.636], [-12.115, 0.299, 20.662], [-7.263, 3.059, 20.77], [-2.368, 0.331, 20.69], [-12.974, 1.702, 22.86], [-8.099, 4.412, 23.082], [-3.196, 1.707, 22.897], [-17.822, 4.535, 22.863], [-15.415, 3.097, 22.816], [-10.525, 0.311, 23.02], [-5.621, 3.102, 23.026], [-0.686, 0.317, 22.855], [-17.89, 1.764, 22.931], [-12.968, 4.466, 22.883], [-8.024, 1.638, 23.08], [-3.158, 4.464, 22.994], [-15.412, 0.331, 22.9], [-10.523, 3.066, 23.048], [-5.611, 0.299, 23.06], [-0.706, 3.111, 22.92]]}, "structure_relaxed_in_r2scan": {"lattice_angstrom": [[0.0, 5.545, 0.0], [-19.603, 0.0, 0.0], [8.74, 0.879, 41.316]], "species": ["Pb", "Pb", "Pb", "Pb", "Pb", "Pb", "Pb", "Pb", "Pb", "Pb", "Pb", "Pb", "Rh", "Rh", "Rh", "Ge", "Ge", "Si", "Rh", "Si", "Si", "Si", "Si", "Rh", "Ge", "Rh", "Ge", "Rh", "Si", "Rh", "Rh", "Rh", "Ge", "Rh", "Si", "Si", "Rh", "Si", "Ge", "Rh", "Ge", "Si", "Ge", "Ge", "Si", "Ge", "Si", "Si", "Si", "Ge", "Si", "Si", "Ge", "Ge", "Ge", "Ge", "Si", "Si", "Si", "Si", "Si", "Ge", "Ge", "Ge", "Ge", "Ge", "Si", "Si", "Si", "Si", "Si", "Ge", "Ge", "Ge", "Ge", "Ge", "Si", "Si", "Si", "Si", "Si", "Ge", "Ge", "Ge", "Ge", "Ge", "Si", "Si", "Si", "Si", "Si", "Ge", "Ge", "Ge", "Ge", "Ge", "Si", "Si", "Si", "Si", "Si", "Ge", "Ge", "Ge", "Ge", "Ge", "Si", "Si", "Si", "Si", "Si", "Ge", "Ge", "Ge", "Ge", "Ge", "Si", "Si", "Si", "Si", "Si", "Ge", "Ge", "Ge", "Ge", "Ge", "Si", "Ge", "Si", "Si", "Si", "Ge", "Ge", "Si", "Ge", "Ge", "Ge", "Ge", "Ge", "Si", "Si", "Ge", "Si", "Ge", "Rh", "Si", "Ge", "Rh", "Rh", "Rh", "Ge", "Ge", "Ge", "Ge", "Si", "Si", "Rh", "Rh", "Rh", "Rh", "Si", "Si", "Si", "Si", "Rh", "Rh", "Rh", "Rh", "Rh", "Rh", "Pb", "Pb", "Pb", "Pb", "Pb", "Pb", "Pb", "Pb", "Pb", "Pb", "Pb", "Pb", "Rh", "Rh", "Rh", "Rh", "Rh", "Rh", "Rh", "Rh", "Rh", "Rh", "Rh", "Rh", "Pb", "Pb", "Pb", "Pb", "Pb", "Pb", "Pb", "Pb", "Pb", "Pb", "Pb", "Pb", "Rh", "Rh", "Rh", "Rh", "Rh", "Rh", "Rh", "Rh", "Rh", "Rh", "Rh", "Rh", "Pb", "Pb", "Pb", "Pb"], "cartesian_positions_angstrom": [[-10.945, 5.105, -16.241], [-3.014, 2.166, -16.155], [-1.448, 5.015, -16.1], [-6.116, 2.288, -16.187], [-7.784, 5.034, -16.176], [-15.96, 2.168, -15.946], [-12.627, 2.159, -16.016], [-17.674, 4.93, -15.982], [-19.269, 2.097, -14.503], [-14.23, 4.768, -14.282], [-9.275, 2.116, -14.288], [-4.652, 5.332, -13.891], [-6.947, 3.649, -13.94], [-14.018, 1.966, -13.606], [-16.664, 2.926, -13.284], [-11.18, 4.316, -13.569], [-2.455, 2.52, -13.392], [-1.264, 4.794, -13.336], [-18.512, 5.003, -13.277], [-7.957, 5.43, -12.774], [-16.431, 0.705, -12.742], [-6.52, 1.787, -12.522], [-12.354, 1.163, -12.28], [-4.08, 1.69, -11.79], [-14.977, 3.375, -11.527], [-0.912, 1.122, -11.858], [-18.78, 3.032, -11.749], [-12.459, 3.619, -11.53], [-10.284, 2.674, -11.673], [-2.998, 4.434, -11.727], [-10.233, 0.188, -11.708], [-8.052, 3.549, -11.411], [-5.399, 3.663, -11.076], [-14.507, 0.278, -11.339], [-18.446, 0.381, -11.105], [-2.213, 2.58, -10.473], [-16.753, 1.976, -10.5], [-13.299, 1.938, -9.958], [-11.941, 5.41, -9.88], [-6.431, 1.598, -10.037], [-4.463, 5.698, -9.746], [-7.751, 5.174, -9.82], [-1.833, 5.594, -9.832], [-8.948, 1.745, -9.799], [-18.112, 3.937, -9.591], [-16.049, 5.413, -9.508], [-2.106, 2.769, -8.078], [-17.056, 2.358, -8.116], [-5.992, 2.634, -7.947], [-0.377, 4.423, -8.101], [-13.527, 2.778, -7.788], [-9.712, 2.784, -7.778], [-4.113, 4.12, -7.804], [-11.633, 4.178, -7.766], [-7.805, 4.164, -7.673], [-15.491, 4.063, -7.562], [-11.717, 0.01, -5.836], [-7.817, 0.04, -5.808], [-3.949, -0.007, -5.88], [-0.049, -0.008, -5.96], [-15.678, 0.043, -5.789], [-13.681, 1.366, -5.862], [-9.783, 1.389, -5.851], [-5.873, 1.405, -5.888], [-2.001, 1.417, -5.981], [-17.678, 1.373, -5.969], [-9.802, 2.772, -3.921], [-5.881, 2.772, -3.921], [-1.96, 2.772, -3.921], [-17.643, 2.772, -3.921], [-13.722, 2.772, -3.921], [-11.762, 4.158, -3.921], [-7.841, 4.158, -3.921], [-3.921, 4.158, -3.921], [0.0, 4.158, -3.921], [-15.682, 4.158, -3.921], [-7.841, 0.0, -1.96], [-3.921, 0.0, -1.96], [0.0, 0.0, -1.96], [-15.682, 0.0, -1.96], [-11.762, 0.0, -1.96], [-9.802, 1.386, -1.96], [-5.881, 1.386, -1.96], [-1.96, 1.386, -1.96], [-17.643, 1.386, -1.96], [-13.722, 1.386, -1.96], [-5.881, 2.772, 0.0], [-1.96, 2.772, 0.0], [-17.643, 2.772, 0.0], [-13.722, 2.772, 0.0], [-9.802, 2.772, 0.0], [-7.841, 4.158, 0.0], [-3.921, 4.158, 0.0], [0.0, 4.158, 0.0], [-15.682, 4.158, 0.0], [-11.762, 4.158, 0.0], [-3.921, 0.0, 1.96], [0.0, 0.0, 1.96], [-15.682, 0.0, 1.96], [-11.762, 0.0, 1.96], [-7.841, 0.0, 1.96], [-5.881, 1.386, 1.96], [-1.96, 1.386, 1.96], [-17.643, 1.386, 1.96], [-13.722, 1.386, 1.96], [-9.802, 1.386, 1.96], [-1.96, 2.772, 3.921], [-17.643, 2.772, 3.921], [-13.722, 2.772, 3.921], [-9.802, 2.772, 3.921], [-5.881, 2.772, 3.921], [-3.921, 4.158, 3.921], [0.0, 4.158, 3.921], [-15.682, 4.158, 3.921], [-11.762, 4.158, 3.921], [-7.841, 4.158, 3.921], [0.043, 0.004, 5.908], [-15.67, 0.011, 5.873], [-11.768, -0.051, 5.936], [-7.867, 0.007, 5.876], [-3.923, 0.003, 5.876], [-1.938, 1.347, 5.85], [-17.631, 1.401, 5.897], [-13.689, 1.373, 5.854], [-9.836, 1.374, 5.861], [-5.897, 1.37, 5.86], [-1.866, 2.839, 7.699], [-15.664, 4.048, 7.745], [-5.912, 2.835, 7.747], [-9.854, 2.783, 7.787], [-13.66, 2.739, 7.826], [-3.91, 4.122, 7.805], [-7.895, 4.164, 7.828], [-17.657, 2.728, 7.91], [-19.551, 4.246, 7.944], [-11.764, 4.237, 8.031], [-13.721, 0.984, 9.455], [-6.007, 1.375, 9.594], [-9.831, 1.335, 9.683], [-4.084, 5.464, 9.754], [-15.804, 5.203, 9.824], [-1.48, 1.978, 9.85], [-7.878, -0.014, 9.806], [-17.586, 1.325, 9.918], [-11.683, 5.358, 10.248], [-0.402, 4.771, 10.34], [-9.785, 3.986, 11.079], [-2.399, 0.357, 11.256], [-15.308, 1.378, 11.416], [-19.412, 1.234, 11.569], [-14.902, 3.784, 11.591], [-4.28, 3.871, 11.645], [-18.081, 3.648, 11.646], [-6.884, 2.492, 11.819], [-12.99, 1.223, 11.848], [-12.461, 3.789, 11.857], [-5.136, 0.641, 11.872], [-1.952, 3.201, 11.867], [-10.757, 1.976, 11.9], [-7.686, 4.766, 12.037], [-17.331, 1.239, 12.682], [-9.575, 0.23, 13.04], [-0.942, 5.128, 13.034], [-3.411, 1.714, 13.095], [-11.851, 5.428, 13.385], [-16.282, 3.113, 13.452], [-8.157, 1.831, 13.775], [-5.352, 2.976, 13.677], [-18.356, 5.004, 13.724], [-3.144, 5.022, 13.8], [-14.934, 0.258, 14.102], [-0.425, 2.566, 14.175], [-10.649, 3.055, 14.484], [-5.895, 0.185, 14.543], [-13.807, 2.991, 16.056], [-7.322, 3.109, 16.141], [-4.004, 3.132, 16.124], [-17.044, 3.191, 16.052], [-8.89, 0.296, 16.212], [-12.11, 0.312, 16.138], [-2.348, 0.307, 16.214], [-18.697, 0.351, 16.239], [-12.989, 1.642, 18.5], [-8.079, 4.447, 18.572], [-3.097, 1.828, 18.365], [-17.713, 4.63, 18.448], [-15.424, 3.056, 18.353], [-10.527, 0.31, 18.46], [-5.661, 3.034, 18.379], [-0.749, 0.23, 18.42], [-17.993, 1.903, 18.324], [-12.949, 4.414, 18.294], [-8.098, 1.688, 18.502], [-3.343, 4.583, 18.498], [-15.363, 0.329, 18.318], [-10.533, 3.065, 18.388], [-5.692, 0.32, 18.324], [-0.754, 3.121, 18.39], [-13.773, 3.113, 20.626], [-8.906, 0.296, 20.782], [-4.08, 3.118, 20.702], [-18.684, 0.421, 20.599], [-17.027, 3.129, 20.634], [-12.109, 0.264, 20.694], [-7.243, 3.057, 20.784], [-2.382, 0.326, 20.663], [-12.98, 1.695, 22.829], [-8.157, 4.375, 23.04], [-3.247, 1.658, 22.824], [-17.739, 4.65, 22.82], [-15.418, 3.086, 22.81], [-10.528, 0.345, 23.057], [-5.62, 3.148, 23.093], [-0.683, 0.299, 22.809], [-17.968, 1.868, 22.945], [-12.954, 4.453, 22.982], [-7.97, 1.6, 23.062], [-3.123, 4.419, 23.061], [-15.386, 0.353, 22.861], [-10.522, 3.066, 23.083], [-5.608, 0.296, 23.11], [-0.723, 3.125, 22.885]]}}], "notes_on_the_results": {"notes": ["in its cell the two crystals have mixed, so the interface isn't abrupt: the barrier there is that of the mixed layer found, and not of the contact's own crystal and face, and the interface energy includes the heat of that reaction, as far as this thin cell and short search let it go", "the search could add or remove atoms at the chemical potentials given, as if from a reservoir, and the interface energy includes what that gained; had the two crystals been their only source, with pure elements left over, the same cells would give −0.17 J/m², or less if those elements reacted in turn"]}, "run_times": ["structure search with the learned potential PET-MAD, 2 runs (210 to 222 atoms): 650 to 1,022 s each on 16 vCPUs (AMD EPYC, Intel Xeon).", "r²SCAN relaxation in our DFT code (222 atoms): 210 s on 60 vCPUs (AMD EPYC).", "r²SCAN single point in our DFT code (222 atoms): 662 s on 60 vCPUs (AMD EPYC)."]}